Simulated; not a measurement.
{"formula": "Ag7CoF12", "space_group": "P-1", "property": "relaxed structure and formation energy", "method": {"name": "r²SCAN+U (U = 2.3 eV on Co)", "program": "dft", "known_error": "On oxides and halides with a U in our tests, it missed measured formation enthalpies by 0.03 eV per atom and volumes by 1% on average. Its competing phases and elements may have used any of our builds. Put on one zero, their energies agreed within 0.13 meV per atom in nine of ten, but about one magnetic run in fifty ended in another state."}, "notes": ["A learned potential took the relaxation's first steps, and DFT finished it. No distortion of lower symmetry was looked for, except any that an order of spins or orbitals brings, so the crystal may be unstable against one.", "The hull is built from a list of measured and predicted phases of these elements, in the same method. Most of those were relaxed by a learned potential and then loosely by DFT, which in a few left the potential's cell as it was.", "The energies of the metals with a U, and of O₂, F₂ and Cl₂, each have a shift that is fitted to measured formation enthalpies.", "In our tests on fluorides of Cr and Co, the method favoured the metal's higher valence by about 0.2 eV per metal atom, which bears on the energy above the hull.", "A label such as Ag1 counts that element's sites, in the structure's order.", "The formation energy is relative to fcc Ag, Co's fitted energy and F₂'s fitted energy.", "Our list of phases has no other structure of this formula, so none was compared.", "r²SCAN+U can choose the wrong magnetic order, or give one to a crystal that really has none.", "With a U, an order of the d orbitals can distort a crystal far more than it really does."], "caution": "Some of these results are doubtful; see the notes after them.", "structure": {"cell": {"a": 5.446, "b": 7.065, "c": 8.216, "alpha": 71.45, "beta": 85.56, "gamma": 68.27}, "sites": [["Ag", "1a", 0, 0, 0], ["Ag", "2i", 0.2287, 0.51, 0.878], ["Ag", "2i", 0.2797, 0.4828, 0.3759], ["Ag", "2i", 0.4332, 0.0383, 0.7529], ["Co", "1b", 0, 0, 0.5], ["F", "2i", 0.1781, 0.8413, 0.3484], ["F", "2i", 0.2285, 0.1562, 0.4296], ["F", "2i", 0.2311, 0.4112, 0.6598], ["F", "2i", 0.257, 0.1932, 0.0301], ["F", "2i", 0.2576, 0.8003, 0.6928], ["F", "2i", 0.2668, 0.623, 0.085]], "relaxed_in": "r²SCAN+U (U = 2.3 eV on Co)", "before_relaxation": {"source": "a calculated one from the Alexandria database", "space_group": "R-3", "cell": {"a": 12.969, "c": 6.373}, "sites": [["Ag", "3a", 0, 0, 0], ["Ag", "18f", 0.0234, 0.4417, 0.1835], ["Co", "3b", 0, 0, 0.5], ["F", "18f", 0.0151, 0.424, 0.7009], ["F", "18f", 0.0394, 0.9023, 0.3232]]}}, "values": {"formation_energy_eV_per_atom": -1.428, "energy_above_hull_meV_per_atom": 8, "band_gap_eV": 0.24, "gap_is_direct": false, "least_direct_gap_eV": 0.26, "density_g_per_cm3": 6.22, "volume_Å3_per_atom": 13.91, "magnetic_order": "ferrimagnetic", "kind_of_order_is_decided_in_this_method": false, "net_moment_μB_per_formula_unit": 2.0, "dimensions_of_bonding": 3, "is_polar": false, "nearest_neighbours_Å": {"Co–F": 1.9, "Ag–F": 2.12}, "neighbours": {"Ag1": "6 F (2 at 2.36, 2 at 2.41 and 2 at 2.82 Å) and 2 Ag at 3.02 Å [2 more F at 3.25 Å]", "Ag2": "5 F (4 at 2.12 to 2.18 and 1 at 2.56 Å) and 1 Ag at 3.09 Å [AgF₅ square pyramid; 1 more F at 2.92 Å]", "Ag3": "6 F (4 at 2.24 to 2.33 and 2 at 2.61 to 2.73 Å) [1 more F at 2.99 Å]", "Ag4": "7 F at 2.30 to 2.79 Å and 1 Ag at 3.02 Å [1 more F at 3.22 Å]", "Co": "6 F (2 at 1.90, 2 at 1.91 and 2 at 1.98 Å) [CoF₆ octahedron]", "F1 and F2": "1 Co at 1.90 to 1.91 Å and 3 Ag at 2.32 to 2.82 Å", "F3": "4 Ag (3 at 2.12 to 2.33 and 1 at 2.61 Å)", "F4": "4 Ag (3 at 2.14 to 2.36 and 1 at 2.79 Å)", "F5": "1 Co at 1.98 Å and 3 Ag (1 at 2.18, 1 at 2.40 and 1 at 2.73 Å)", "F6": "4 Ag at 2.15 to 2.56 Å"}, "shortest_distances_of_other_pairs_Å": {"Ag–Co": 3.4}, "lowest_mixture_of_other_formulas": [{"formula": "Ag3CoF6", "space_group": "P2_1/c", "share_of_atoms": 0.5, "formation_energy_eV_per_atom": -1.594, "structure_is_from": "Alexandria"}, {"formula": "Ag3F4", "space_group": "I-42d", "share_of_atoms": 0.35, "formation_energy_eV_per_atom": -1.253, "structure_is_by_analogy": true}, {"formula": "AgF2", "space_group": "Pbca", "share_of_atoms": 0.15, "formation_energy_eV_per_atom": -1.342, "structure_is_from": "the Materials Project"}], "energy_above_that_mixture_meV_per_atom": 8}, "notes_on_the_results": {"notes": ["The crystal's relaxation moved far from the starting structure.", "The crystal's relaxation began in space group R-3 with 20 atoms in the primitive cell, and didn't keep that symmetry.", "Through its 5 to 7 F, each Ag shares edges with 3 to 6 Ag and 0 to 2 Co, and corners with 5 to 8 Ag and 0 to 3 Co. Through its 6 F, Co shares edges with 4 Ag, and corners with 10 Ag.", "The magnetic order is undecided, since the lowest states are too close to rank with confidence.", "Occupations of the d shells' natural orbitals, out of 1 for each spin, with U = 2.3 eV on Co: Co, majority 1.00 × 3, 0.99 × 2 and minority 1.00, 0.29, 0.27, 0.12, 0.11.", "The electrons with a U may settle in several states, and this is the lowest that a search found in this cell. The orbitals with a U have less symmetry than the starting structure, and the atoms were free to follow.", "The band gap is indirect, from a point near k = (0.49, 0.47, 0.55) to a point near k = (0.21, 0.56, 0.46). Both edges of the gap belong to the majority spin. The least direct gap within one spin lies at a point near k = (0.43, 0.54, 0.46). Here k is in the reciprocal axes of the conventional cell.", "The crystal has moments on Ag, which has no U, and in our tests on such compounds so narrow a gap in r²SCAN+U was typically a seventh of HSE06's."]}, "run_times": {"relaxation_and_ground_state": ["The learned potential PET-OMat, first guess at the structure, which DFT may not use (20 atoms): 10 s on 4 vCPUs (AMD EPYC).", "r²SCAN+U single point, 3 runs (20 atoms, spin-polarised): from 62 s (32 k-points) to 73 s (24 k-points, light settings) on 4 vCPUs (AMD EPYC), summing to 3.4 min.", "r²SCAN+U single point, 5 runs (spin-polarised, light settings): from 1.8 min (20 atoms, 120 k-points) to 2.8 min (40 atoms, 60 k-points) on 16 vCPUs (AMD EPYC), summing to 11 min.", "r²SCAN+U search for the lowest filling of the orbitals, 4 runs (20 atoms, spin-polarised, light settings): from 57 s (12 k-points) to 22 min (3×3×3 k-mesh) on 4 vCPUs (AMD EPYC), summing to 46 min.", "r²SCAN+U single point, 12 runs (20 atoms): from 16 s to 92 s (both of those: 32 k-points, spin-polarised) on 4 vCPUs (AMD EPYC), summing to 10 min.", "r²SCAN+U single point, 74 runs: from 10 s (20 atoms, 112 k-points, spin-polarised, light settings) to 9.9 min (40 atoms, 160 k-points, spin-polarised) on 16 vCPUs, summing to 1.8 h.", "r²SCAN+U relaxation, 24 runs: from 19 s (20 atoms, 320 k-points, 2 steps) to 19 min (40 atoms, 75 k-points, spin-polarised, 32 steps) on 16 vCPUs (AMD EPYC), summing to 2.4 h.", "r²SCAN+U relaxation, unconverged (40 atoms, 75 k-points, spin-polarised, 31 steps): 28 min on 16 vCPUs (AMD EPYC).", "r²SCAN+U relaxation, with its SCF unconverged (20 atoms, 144 k-points, spin-polarised, 2 steps): 21 min on 16 vCPUs (AMD EPYC).", "r²SCAN+U relaxation, unconverged (20 atoms, 144 k-points, spin-polarised, 30 steps): 1.9 h on 32 vCPUs (AMD EPYC).", "r²SCAN+U single point with band energies, 3 runs (20 atoms, 144 k-points, spin-polarised): from 56 s (bands at 45 k-points) to 1.9 min (bands at 252 k-points) on 16 vCPUs (AMD EPYC), summing to 4.1 min.", "Together these used 148 vCPU-hours."]}}